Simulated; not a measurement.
{"formula": "Lu2Ta2O7Cl2", "space_group": "C2/m", "property": "electric field gradients and quadrupole couplings", "method": {"name": "r²SCAN", "program": "dft", "known_error": "In our tests on 74 crystals, 83 quadrupole couplings of various elements lay typically 10% from the measured ones, and within 25% four times in five, though small ones can be far off."}, "notes": ["The gradients are for atoms at rest. Vzz is the tensor's principal value of largest size. A coupling is the size of eQVzz/h, for the isotope's tabulated quadrupole moment Q (Stone, IAEA, INDC(NDS)-0833, 2021). A site's number counts its element's sites in the structure's order.", "Spin–orbit coupling is left out, which can move the gradients at and beside Lu and Ta. In our tests it moved some heavy elements' by next to nothing, and Bi's in Bi₂Se₃ by over half.", "The remaining notes are on the crystal's structure and ground state.", "In a wide-gap oxide of Ti, V, Nb, Ta, Mo or W, the gap in r²SCAN is typically 0 to 15% below the measured edge of absorption, by our tests."], "caution": "Some of these results are doubtful; see the notes after them.", "structure": {"cell": {"a": 15.194, "b": 3.85, "c": 6.752, "beta": 114.56}, "sites": [["Lu", "4i", 0.3013, 0, 0.341], ["Ta", "4i", 0.0354, 0, 0.3046], ["O", "2a", 0, 0, 0], ["O", "4i", 0.0834, 0, 0.6611], ["O", "4i", 0.1811, 0, 0.4443], ["O", "4i", 0.4459, 0, 0.6457], ["Cl", "4i", 0.3184, 0, 0.9353]], "relaxed_in": "r²SCAN", "starting_structure": "a guess, made by putting other elements into another crystal's structure, and relaxing or resizing it with learned potentials"}, "values": {"sites": {"Lu": {"Vzz_1e21_V_per_m2": -3.31, "asymmetry": 0.96, "isotope": "175Lu", "quadrupole_coupling_size_MHz": 280, "highest_NQR_line_MHz": 54.0}, "Ta": {"Vzz_1e21_V_per_m2": 11.3, "asymmetry": 0.02, "isotope": "181Ta", "quadrupole_coupling_size_MHz": 867, "highest_NQR_line_MHz": 186}, "O1": {"Vzz_1e21_V_per_m2": 1.87, "asymmetry": 0.14, "isotope": "17O", "quadrupole_coupling_size_MHz": 1.16, "highest_NQR_line_MHz": 0.346}, "O2": {"Vzz_1e21_V_per_m2": -0.81, "asymmetry": 0.93, "isotope": "17O", "quadrupole_coupling_size_MHz": 0.499, "highest_NQR_line_MHz": 0.133}, "O3": {"Vzz_1e21_V_per_m2": 2.24, "asymmetry": 0.29, "isotope": "17O", "quadrupole_coupling_size_MHz": 1.39, "highest_NQR_line_MHz": 0.41}, "O4": {"Vzz_1e21_V_per_m2": -2.83, "asymmetry": 0.94, "isotope": "17O", "quadrupole_coupling_size_MHz": 1.75, "highest_NQR_line_MHz": 0.468}, "Cl": {"Vzz_1e21_V_per_m2": -4.57, "asymmetry": 0.66, "Vzz_axis": "at 73° to its shortest bond (to Lu)", "isotope": "35Cl", "quadrupole_coupling_size_MHz": 9.03, "highest_NQR_line_MHz": 4.84}}}, "ground_state": {"method": "r²SCAN", "program": "dft", "energy_above_hull_meV_per_atom": 27, "magnetic_order": "none"}, "notes_on_the_results": {"notes": ["By Löwdin's projections, Cl's p orbital along the axis of Vzz holds 1.87 electrons, and the two across it 1.80 each on average. These counts move charge from anions to cations, so they compare only between sites with like neighbours, and to about 0.03 electron. In our tests an imbalance of under 0.2 electron followed the gradient poorly.", "Where the asymmetry is near 1, Vzz's sign and axis say little."]}, "run_times": {"this_property": ["r²SCAN single point with electric field gradients (13 atoms, 240 k-points): 37 s on 4 vCPUs (Intel Xeon).", "r²SCAN single point (13 atoms, 240 k-points): 49 s on 4 vCPUs (Intel Xeon).", "Together these used 5.7 vCPU-minutes."]}}